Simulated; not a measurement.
{"formula": "Rh2FeSb", "space_group": "I4/mmm", "property": "Mössbauer parameters", "of": {"nucleus": "121Sb"}, "method": {"name": "r²SCAN", "program": "dft", "known_error": "In our tests its isomer shifts missed 16 measured ones by 0.5 mm/s on average, and its quadrupole couplings missed 83 measured ones of various elements, three of them Sb's, by 10% in the median."}, "notes": ["The parameters are for atoms at rest. Velocities are for the γ ray of 37.13 keV. The coupling is eQVzz, for the ground level's tabulated quadrupole moment Q of −543 mb (Stone, IAEA, INDC(NDS)-0833, 2021).", "The hyperfine field rests on the calculated magnetic order, leaves out its orbital and dipolar parts, and isn't given as a value. At Sb in Pd₂MnSb it was 15% too large (Phys. Rev. C 13, OSTI 7362589).", "The isomer shift is against InSb, from the density at the nucleus by a straight line that is fitted to the measured shifts of 16 sites. In our tests that line put InSb itself at +0.47 mm/s, and not at zero. How well it ranks similar crystals hasn't been tested.", "Spin–orbit coupling is left out, which can move the gradients at and beside Sb. In our tests it moved some heavy elements' by next to nothing, and Bi's in Bi₂Se₃ by over half.", "The gradients are those of the magnetic state, whose order, uneven filling of the orbitals or slight distortion can give a site a gradient or an asymmetry that the structure's symmetry forbids.", "The remaining notes are on the crystal's structure and ground state.", "r²SCAN puts the magnetic metals Cr, Fe and Co too low in energy beside many of their compounds, so one that has been made can seem unstable, most of all where that element is among its competing phases.", "r²SCAN can give a metal moments that are too large, or that the real one lacks, and can choose the wrong order."], "structure": {"cell": {"a": 4.029, "c": 7.327}, "sites": [["Rh", "4d", 0, 0.5, 0.25], ["Fe", "2a", 0, 0, 0], ["Sb", "2b", 0, 0, 0.5]], "relaxed_in": "r²SCAN", "starting_structure": "a calculated one from the Materials Cloud three-dimensional crystals database, as copied in the data set Massive Atomic Diversity"}, "values": {"sites": {"Sb": {"isomer_shift_mm_per_s": 3.41, "quadrupole_coupling_mm_per_s": 1.24, "Vzz_1e21_V_per_m2": -2.82, "asymmetry": 0, "Vzz_axis": "along c", "contact_hyperfine_field_T": null}}}, "ground_state": {"method": "r²SCAN", "program": "dft", "energy_above_hull_meV_per_atom": 115, "magnetic_order": "ferromagnetic"}, "notes_on_the_results": {"notes": ["At Sb the calculation gives a contact hyperfine field of +24.9 T, counted as positive along the crystal's net spin moment.", "By Löwdin's projections, Sb's valence shell holds 1.50 s and 3.48 p electrons, of which the p orbital along the axis of Vzz holds 1.16 electrons, and the two across it 1.16 each on average. These counts move charge from anions to cations, so they compare only between sites with like neighbours, and to about 0.03 electron. In our tests an imbalance of under 0.2 electron followed the gradient poorly. In a few test crystals an s electron was worth about −19 mm/s of shift, and a p electron +1."]}, "run_times": {"this_property": ["r²SCAN single point with electric field gradients, 2 runs (4 atoms, spin-polarised): 33 s (6,400 k-points) and 84 s (18,000 k-points) on 16 vCPUs (AMD EPYC).", "r²SCAN single point (4 atoms, 3,456 k-points, spin-polarised): 77 s on 4 vCPUs (AMD EPYC).", "Together these used 36 vCPU-minutes."]}}